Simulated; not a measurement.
{"formula": "Ag2F5", "space_group": "P-1", "property": "surface energy and band edges", "of": {"face": "(1 -1 0)", "terminations": ["Ag, with 2 F at 0.13 Å beneath it as cut", "F, with F at 0.35 Å and Ag2F2 at 0.66 Å beneath it as cut"]}, "method": {"name": "r²SCAN on a slab, with HSE06 for the band edges that are marked so", "program": "dft", "known_error": "Magnets with a gap are untested, and on ten faces of other crystals ionisation energies were on average 0.8 eV too low in r²SCAN and 0.4 eV off in HSE06, and up to 1.7 and 1.1 too low."}, "notes": ["The slab was started in the crystal's magnetic order, and no other was tried at the face.", "The band edges given are the crystal's own.", "The surface stress is rough: in our test on one face of a metal, it went from 0.8 to 1.9 N/m with the mesh and the thickness.", "The moments are sizes, for each element's outermost atoms, however deep those lie. Each is within a sphere whose radius is about 0.4 of its atom's shortest bond, so a change in that bond at the face changes the value by that alone.", "The cut breaks 5.8 Ag–F (2.03 to 2.32 Å) bonds per nm², besides 5.8 Ag–F (2.58 to 2.76 Å) contacts, for the two new faces together.", "The slab's two sides differ, so its energy and stress are their means, and any pair of numbers is in the order of the terminations.", "The slab's atoms weren't shaken in DFT, so any distortion that orders the orbitals at the face may have been missed. In our tests with a U on six faces whose ions have a choice of orbitals, shaking lowered two surface energies, by 12 and 23%.", "The slab is bare and stoichiometric. A learned potential (PET-OMat) chose its cut and starting positions, from which r²SCAN relaxed it, with its middle held. A reconstruction may have been missed.", "The remaining notes are on the crystal's structure and ground state.", "r²SCAN can choose the wrong magnetic order, or give one to a crystal that really has none."], "caution": "Some of these results are doubtful; see the notes after them.", "values": {"mean_surface_energy_J_per_m2": 0.32, "ionisation_energy_eV": [8.06, 8.14], "electron_affinity_eV": [7.63, 7.71], "ionisation_energy_hse06_eV": [9.17, 9.1], "electron_affinity_hse06_eV": [7.34, 7.27], "work_function_eV": [7.8, 7.88], "mean_tensile_surface_stress_averaged_over_directions_N_per_m": -0.2, "outer_atoms_move_out_from_slab_middle_A": [{"Ag": -1.25}, {"F": -0.09}], "moment_within_spheres_of_topmost_atoms_μB": [{"Ag": 0.47}, {"Ag": 0.01}], "their_moment_within_spheres_in_the_crystal_μB": [{"Ag": 0.42}, {"Ag": {"least": 0, "greatest": 0.42}}]}, "structure": {"cell": {"a": 4.923, "b": 7.373, "c": 11.178, "alpha": 88.72, "beta": 90.75, "gamma": 105.72}, "sites": [["Ag", "1a", 0, 0, 0], ["Ag", "1b", 0, 0, 0.5], ["Ag", "1c", 0, 0.5, 0], ["Ag", "1g", 0, 0.5, 0.5], ["Ag", "2i", 0.455, 0.2876, 0.2672], ["Ag", "2i", 0.4561, 0.7786, 0.2517], ["F", "2i", 0.0151, 0.6594, 0.6355], ["F", "2i", 0.069, 0.7766, 0.9234], ["F", "2i", 0.1164, 0.6256, 0.1599], ["F", "2i", 0.1639, 0.7304, 0.4079], ["F", "2i", 0.2103, 0.0551, 0.6595], ["F", "2i", 0.3092, 0.1677, 0.9133], ["F", "2i", 0.3439, 0.0497, 0.1845], ["F", "2i", 0.3878, 0.1457, 0.4191], ["F", "2i", 0.4414, 0.4749, 0.6483], ["F", "2i", 0.47, 0.5724, 0.8803]], "relaxed_in": "r²SCAN", "starting_structure": "a measured one from the Crystallography Open Database", "slab": {"atoms": 140, "thickness_A": 22.8, "surface_cell": {"a": 7.68, "b": 11.18, "gamma": 89.2}}}, "ground_state": {"method": "r²SCAN", "program": "dft", "energy_above_hull_meV_per_atom": 0, "magnetic_order": "ferrimagnetic"}, "notes_on_the_results": {"notes": ["Relaxing forms new Ag–F bonds of 1.97 Å in place of severed ones.", "It moves Ag atoms by up to 1.2 Å, so the values are of a face that has rearranged, and may no longer end as it was cut.", "The slab has no gap. That may be because its faces have states of their own or charge passes between them, but also because its d or f electrons have filled other orbitals than in the crystal, so all its values are doubtful.", "HSE06 was run on a mesh that is coarse for a slab with no gap, so its band edges are less sure.", "Another cut of this face, which the learned potential puts about as low or lower, wasn't calculated to the end or failed a check.", "The remaining notes are on the crystal's structure and ground state.", "Its opposed Ag moments are equal, as in an antiferromagnet, and it counts as ferrimagnetic only because no symmetry relates their sites.", "Against the structure on which the magnetic orders were first compared, the lowest one's relaxation strains the crystal by up to 1.1% and shifts atoms by up to 0.15 Å.", "Without a U, the gap in r²SCAN of a compound with moments on an open d shell can be several times too narrow."]}, "run_times": {"this_property": ["The learned potential PET-OMat, first guess at the structure, which DFT may not use (28 atoms): 16 s on 4 vCPUs (AMD EPYC).", "The learned potential PET-OMat, screening and relaxations of candidate slabs, 4 runs: from 2.5 min (at most 96 atoms, 1 face) to 8.0 min (at most 96 atoms, 14 faces) on 16 vCPUs, summing to 20 min.", "r²SCAN relaxation in a fixed cell, 10 runs (spin-polarised, cell with vacuum): from 58 s (28 atoms, 15 k-points, 8 steps) to 8.8 min (56 atoms, 40 k-points, 11 steps) on 16 vCPUs (AMD EPYC), summing to 39 min.", "r²SCAN relaxation in a fixed cell (140 atoms, 20 k-points, spin-polarised, cell with vacuum, 8 steps): 10 min on 32 vCPUs (AMD EPYC).", "r²SCAN single point, 20 runs (spin-polarised): from 28 s (28 atoms, 96 k-points) to 8.3 min (56 atoms, 88 k-points, cell with vacuum) on 16 vCPUs, summing to 78 min.", "r²SCAN single point, 3 runs (140 atoms, 40 k-points, spin-polarised, cell with vacuum): 12 to 25 min each on 32 vCPUs (Intel Xeon), summing to 52 min.", "r²SCAN single point with band energies, 3 runs (spin-polarised): from 12 s (28 atoms, 24 k-points, bands at 1 k-point) to 7.5 min (140 atoms, 8 k-points, bands at 17 k-points, cell with vacuum) on 16 vCPUs (AMD EPYC), summing to 8.1 min.", "HSE06 single point with band energies (28 atoms, 24 k-points, bands at 4 k-points, spin-polarised): 2.1 min on 16 vCPUs (AMD EPYC).", "HSE06 single point, 3 runs (spin-polarised, cell with vacuum): from 3.3 min (28 atoms, 15 k-points) to 19 min (84 atoms, 6 k-points) on 16 vCPUs (AMD EPYC), summing to 40 min.", "Together these used 83 vCPU-hours.", "These runs were for 5 cuts of its faces together."]}}